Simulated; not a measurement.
{"formula": "Y5Sb3", "space_group": "P6_3/mcm", "property": "electron–phonon coupling and superconductivity", "method": {"name": "An attempt at harmonic phonons and their coupling to the electrons by linear response in r²SCAN, without spin–orbit coupling, and then at the isotropic Eliashberg equations, with an assumed μ* of 0.13, the conventional value (arXiv:cond-mat/9604124), which we take at the phonons' root mean square energy", "program": "dft", "known_error": "In our tests on 39 superconductors it gave 0.3 to 5.5 times the measured transition temperature, and typically 1.3 times, on 20 its λ was typically 1.5 times the value inferred from experiment, and a few metals that hardly superconduct, or don't, got transitions of up to 12 K."}, "notes": ["The second relaxation and the linear response have no dispersion forces."], "caution": "Some of these results are doubtful; see the notes after them.", "structure": {"cell": {"a": 8.953, "c": 6.298}, "sites": [["Y", "4d", "1/3", "2/3", 0], ["Y", "6g", 0.2485, 0, 0.25], ["Sb", "6g", 0.6125, 0, 0.25]], "relaxed_in": "r²SCAN+rVV10", "starting_structure": "a calculated one from the Materials Project"}, "values": {"electron_phonon_coupling_lambda": null, "superconducting_temperature_K": null}, "ground_state": {"method": "r²SCAN+rVV10", "program": "dft", "energy_above_hull_meV_per_atom": 0, "magnetic_order": "ferromagnetic", "kind_of_order_is_decided_in_this_method": false}, "notes_on_the_results": {"notes": ["No value is given. The ground state has moments, which a run in PBEsol didn't keep, and this calculation is of the crystal without them.", "The run's numbers follow all the same. They may be far off.", "The DFT code relaxed the crystal again in r²SCAN, where its volume is 1.2% larger. Linear response gave its harmonic phonons and their coupling to the electrons, on a mesh that stands for a supercell 13 Å wide. The electrons' smearing of 0.4 eV, with which the phonons were calculated, can hide a weak charge-density wave. For the sums over the Fermi surface, the phonons and their coupling were interpolated onto a much denser mesh.", "Coupling: λ = 0.48, with 0.94 states per eV per atom at r²SCAN's Fermi level. The density of states is averaged over much less than 0.1 eV, and a mean over that range differs from it. The phonons that couple have a logarithmic mean of 12.9 meV and a root mean square of 14.4 meV, so λ⟨ω²⟩ = 100 meV². That product goes inversely as the mass of the atoms that move, so it weighs light atoms most, and compares the strength of scattering only between crystals of like masses. The highest phonon is 25.7 meV.", "Phonons under 12.7 meV give half of λ. By wavevector, the 45% of the zone that couples most strongly gives half. The three lowest of the 48 branches give 9%. By the atoms that move, Y gives 0.29 and Sb gives 0.19.", "Transition: the isotropic Eliashberg equations give 0.83 K with an assumed repulsion of μ* = 0.13 at the phonons' root mean square energy, 1.5 K with 0.10 and 0.40 K with 0.16. McMillan's formula gives 0.92 K, and Allen and Dynes's 0.94 K.", "The anisotropic equations, which let the gap vary over the Fermi surface as it can in a clean crystal, and follow the density of states away from the Fermi level, give 0.88 K. At a quarter of that temperature, the middle 90% of the states at the Fermi level have gaps of 0.095 to 0.161 meV, a spread of 51% of their mean. With a transition under 1 K, that spread is unsure, and isn't among the values.", "The coupling makes the electrons 1 + λ = 1.48 times as heavy, and with that their heat capacity over the temperature is γ = 26.42 mJ/(mol K²) per formula unit. The bands alone give a plasma energy of E = 2.6 eV and a Fermi speed of v = 0.27 × 10⁶ m/s, in the mean over directions. Without defects, the London penetration depth is then ħc√(1 + λ)/E = 94 nm. Mitrović's fit gives a superconducting gap of Δ = 0.126 meV for the isotropic transition, and so a coherence length of ħv/(πΔ(1 + λ)) = 304 nm.", "With an eighth of the points on the mesh for the Fermi surface, λ comes out 6% lower, and the transition 0.2 K lower. That is usually mostly the coarser mesh's own error, and no error bar. The full mesh's density of states is within 3% of the converged one. The phonons' own mesh wasn't refined.", "The Fermi level lies on a narrow peak, where the density of states is 25% above its mean over about 0.2 eV either way. The smeared phonons don't feel that peak, and scattering would wash it out, so λ may be too high. Spin fluctuations are left out, and if they are strong here they would lower the transition, or remove it.", "The remaining notes are on the crystal's structure and ground state.", "Learned potentials relaxed some other structures of this formula and put them higher, and DFT didn't calculate them, so one may still be lower.", "The magnetic order is undecided, since the lowest states are too close to rank with confidence. DFT often gives a metal weak moments that the real one lacks, so this one's may not be real."]}, "run_times": {"this_property": ["r²SCAN single point (16 atoms, 36 k-points): 12 s on 4 vCPUs (AMD EPYC).", "r²SCAN single point (16 atoms, 288 k-points): 13 s on 16 vCPUs (AMD EPYC).", "r²SCAN relaxation (16 atoms, 150 k-points, 5 steps): 15 s on 16 vCPUs (AMD EPYC).", "r²SCAN DFPT electron–phonon coupling with its ground state, Boltzmann resistivity and Eliashberg equations (16 atoms, 6×6×6 k-mesh, 2×2×2 q-mesh, 14×14×14 fine k- and q-mesh): 4.9 h on 60 vCPUs (Intel Xeon).", "Together these used 295 vCPU-hours."]}}